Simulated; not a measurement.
{"material": "amorphous Ta₀.₆Si₀.₄O₂.₃ on monolayer MoTe₂", "family": "amorphous insulators on monolayer channels", "design": {"channel": "MoTe2", "host": "Ta", "guest": "Si", "share": 0.4, "nitrogen": 0}, "what": "one cell of amorphous Ta₀.₆Si₀.₄O₂.₃", "formula": "Ta18O69Si12", "method": "Quenched from the melt with the learned potential PET-MAD, which also gave the vibrations, and relaxed with its cell in r²SCAN (our DFT code). The gap with vibrations is from one snapshot, so its difference from the gap at rest is noisy. A gap is at Γ. It passes over one filled level for every 20 anions, and up to as many empty ones that are spread over fewer than ten atoms. The optical permittivity is from r²SCAN in VASP.", "check_against_measurements": {"summary": "This method failed its check, against 20 barriers for holes by photoemission on MoS₂ and WS₂ of one or more layers. A change of insulator was 1.31 eV off (root mean square), where 0.5 was allowed and predicting no change gives 1.28. The values were 1.0 eV off, and the worst, one each of TiO₂ and ZnO, 2.5 eV. Three changes of channel on silica were 0.95 eV off, against 0.57. Six conduction edges by internal photoemission were from 0.4 eV too low to 1.4 eV too high. These figures are from before hydrogen was tethered to the anions in the melt. The channel's gap, which the barrier for electrons subtracts, is unchecked, as are the density, the permittivity and the bonds.", "properties": {}}, "caveats": ["By our own rule, a cell is partly crystallised if its cations' strongest Bragg peak is over half a perfect crystal's. Glassy ones have 0.15 to 0.4 of it, and some lie between.", "The hybrid's gaps of these glasses can miss those of real films by about 2 eV either way. Silica's is 9.9 eV against a measured 8.9 (Afanas'ev and Stesmans, 2000)."], "quench_ps": 13.8, "partly_crystallised": false, "density_g_cm3": 5.161, "optical_permittivity_zz": 3.125, "gap_ev": {"r2scan": 4.243, "hse06": 5.321, "dielectric_dependent_pbe0": 6.757, "dielectric_dependent_pbe0_with_vibrations": 6.324}, "cations": {"Si": {"anions_around": 4.0, "median_bond_angstrom": 1.622}, "Ta": {"anions_around": 5.222, "median_bond_angstrom": 1.924}}, "largest_force_left_ev_angstrom": 0.035, "structure_from_learned_potential": {"lattice_angstrom": [[11.413, 0.0, 0.0], [0.0, 11.413, 0.0], [0.0, 0.0, 11.413]], "sites_fractional": [["Si", 0.1698, 0.584, 0.5181], ["O", 0.0592, 0.0772, 0.8445], ["O", 0.1568, 0.9433, 0.5343], ["O", 0.6693, 0.7092, 0.5614], ["Si", 0.3772, 0.1883, 0.462], ["Ta", 0.9154, 0.756, 0.7919], ["Ta", 0.5251, 0.7866, 0.5406], ["Ta", 0.8964, 0.0749, 0.8734], ["O", 0.9001, 0.5852, 0.1003], ["O", 0.1766, 0.5104, 0.91], ["O", 0.214, 0.7419, 0.7906], ["Ta", 0.915, 0.4442, 0.4632], ["O", 0.2507, 0.5502, 0.6315], ["O", 0.4776, 0.266, 0.1065], ["O", 0.0541, 0.5085, 0.5267], ["Ta", 0.9225, 0.8403, 0.2951], ["Ta", 0.4003, 0.4887, 0.4256], ["O", 0.4549, 0.1573, 0.3491], ["Si", 0.8152, 0.3592, 0.9139], ["O", 0.1083, 0.3316, 0.7514], ["O", 0.0514, 0.8506, 0.2012], ["O", 0.4725, 0.6021, 0.5062], ["O", 0.9032, 0.1614, 0.725], ["O", 0.3383, 0.2039, 0.8054], ["O", 0.8725, 0.2556, 0.19], ["Si", 0.5193, 0.5743, 0.1684], ["O", 0.3913, 0.3314, 0.4817], ["O", 0.2474, 0.5411, 0.4051], ["Ta", 0.2615, 0.593, 0.7941], ["Si", 0.0683, 0.8335, 0.5384], ["Si", 0.6302, 0.3755, 0.7257], ["O", 0.6074, 0.2037, 0.9253], ["O", 0.4926, 0.5019, 0.0507], ["O", 0.1578, 0.9548, 0.0343], ["Si", 0.1539, 0.0849, 0.5387], ["Si", 0.3706, 0.0935, 0.7197], ["O", 0.8451, 0.2239, 0.94], ["Ta", 0.194, 0.8075, 0.1027], ["O", 0.4722, 0.7072, 0.1812], ["O", 0.0059, 0.7985, 0.6625], ["Ta", 0.156, 0.1103, 0.0937], ["O", 0.2884, 0.8231, 0.2356], ["O", 0.6313, 0.4994, 0.6544], ["O", 0.0207, 0.1302, 0.5276], ["O", 0.6528, 0.1248, 0.1834], ["O", 0.7125, 0.3964, 0.0095], ["Ta", 0.3877, 0.82, 0.8374], ["O", 0.425, 0.1205, 0.5814], ["O", 0.9597, 0.0744, 0.0457], ["O", 0.1462, 0.7216, 0.502], ["O", 0.4091, 0.6377, 0.8374], ["O", 0.8076, 0.4829, 0.3428], ["Ta", 0.0395, 0.5279, 0.0125], ["O", 0.4877, 0.9447, 0.2274], ["O", 0.4264, 0.7858, 0.6636], ["Ta", 0.5982, 0.0378, 0.9137], ["Si", 0.7269, 0.6026, 0.6359], ["O", 0.1319, 0.6567, 0.0864], ["O", 0.3202, 0.803, 0.991], ["O", 0.8907, 0.899, 0.8598], ["O", 0.451, 0.8023, 0.3952], ["O", 0.7796, 0.7784, 0.2298], ["O", 0.8369, 0.552, 0.5677], ["O", 0.8586, 0.9999, 0.2562], ["O", 0.0523, 0.4037, 0.124], ["O", 0.1752, 0.2266, 0.9834], ["Ta", 0.1676, 0.2056, 0.8133], ["O", 0.3304, 0.9653, 0.7768], ["Si", 0.8978, 0.1739, 0.586], ["Si", 0.4304, 0.8211, 0.2556], ["O", 0.9602, 0.8703, 0.4545], ["Ta", 0.8141, 0.6116, 0.2324], ["O", 0.6569, 0.5774, 0.19], ["Ta", 0.4805, 0.1113, 0.1855], ["O", 0.2158, 0.1159, 0.6636], ["O", 0.7588, 0.3739, 0.7856], ["O", 0.5374, 0.8732, 0.8742], ["Ta", 0.5542, 0.3532, 0.9872], ["O", 0.8747, 0.3075, 0.5421], ["O", 0.7493, 0.0234, 0.9948], ["Ta", 0.8158, 0.1051, 0.1414], ["O", 0.4601, 0.4954, 0.2759], ["O", 0.7237, 0.0404, 0.7696], ["O", 0.0848, 0.1903, 0.2205], ["O", 0.0092, 0.367, 0.3458], ["O", 0.2412, 0.1468, 0.4445], ["O", 0.6191, 0.2572, 0.6459], ["O", 0.3026, 0.1041, 0.1612], ["Si", 0.0036, 0.3073, 0.2193], ["O", 0.7781, 0.6711, 0.7532], ["O", 0.5133, 0.0744, 0.7611], ["Ta", 0.6386, 0.0864, 0.6358], ["O", 0.5887, 0.9419, 0.5605], ["O", 0.527, 0.3912, 0.8248], ["O", 0.9415, 0.6734, 0.3289], ["O", 0.7802, 0.1013, 0.546], ["O", 0.9923, 0.6646, 0.8939], ["O", 0.4847, 0.0407, 0.0266], ["O", 0.9304, 0.4384, 0.9217]]}, "structure_after_r2scan": {"lattice_angstrom": [[12.056, -0.469, 0.198], [-0.469, 11.001, 0.02], [0.198, 0.02, 11.418]], "sites_fractional": [["Si", 0.1781, 0.5971, 0.4927], ["O", 0.0669, 0.1462, 0.879], ["O", 0.1354, 0.9582, 0.5697], ["O", 0.6735, 0.7154, 0.5525], ["Si", 0.3694, 0.1795, 0.4706], ["Ta", 0.914, 0.7641, 0.7895], ["Ta", 0.5314, 0.7795, 0.5407], ["Ta", 0.9153, 0.0998, 0.8656], ["O", 0.8786, 0.5703, 0.1042], ["O", 0.1325, 0.549, 0.89], ["O", 0.2268, 0.7333, 0.7553], ["Ta", 0.9177, 0.4688, 0.4393], ["O", 0.2576, 0.5511, 0.5961], ["O", 0.5106, 0.267, 0.1239], ["O", 0.059, 0.5245, 0.5024], ["Ta", 0.9239, 0.8203, 0.3115], ["Ta", 0.3842, 0.4884, 0.4391], ["O", 0.4578, 0.1577, 0.3661], ["Si", 0.8085, 0.3685, 0.8978], ["O", 0.2225, 0.3863, 0.775], ["O", 0.0505, 0.8426, 0.2199], ["O", 0.4812, 0.5941, 0.5101], ["O", 0.9305, 0.1739, 0.7098], ["O", 0.3551, 0.1847, 0.7927], ["O", 0.8774, 0.2276, 0.1801], ["Si", 0.5068, 0.5586, 0.179], ["O", 0.3778, 0.3267, 0.4986], ["O", 0.2559, 0.5584, 0.3817], ["Ta", 0.2468, 0.5702, 0.7725], ["Si", 0.0725, 0.8276, 0.5475], ["Si", 0.633, 0.3712, 0.7173], ["O", 0.6047, 0.1998, 0.9273], ["O", 0.4894, 0.4945, 0.0536], ["O", 0.1633, 0.9747, 0.064], ["Si", 0.1394, 0.1027, 0.5425], ["Si", 0.3984, 0.0707, 0.7219], ["O", 0.8428, 0.2341, 0.9295], ["Ta", 0.1873, 0.8101, 0.1181], ["O", 0.4644, 0.6942, 0.1943], ["O", 0.0181, 0.7608, 0.666], ["Ta", 0.2027, 0.1346, 0.1101], ["O", 0.2875, 0.8071, 0.239], ["O", 0.6416, 0.4971, 0.6427], ["O", 0.0195, 0.1394, 0.5001], ["O", 0.6577, 0.1137, 0.2125], ["O", 0.7136, 0.4085, 0.9954], ["Ta", 0.3699, 0.8007, 0.8382], ["O", 0.399, 0.0979, 0.5828], ["O", 0.909, 0.0402, 0.026], ["O", 0.161, 0.7413, 0.4894], ["O", 0.3779, 0.6166, 0.8433], ["O", 0.7856, 0.4566, 0.3438], ["Ta", 0.014, 0.5465, 0.0037], ["O", 0.481, 0.9378, 0.2382], ["O", 0.4505, 0.7764, 0.6747], ["Ta", 0.5879, 0.0241, 0.9298], ["Si", 0.7336, 0.6109, 0.6217], ["O", 0.1127, 0.6578, 0.098], ["O", 0.2881, 0.8015, 0.9863], ["O", 0.9055, 0.9276, 0.8113], ["O", 0.4403, 0.7944, 0.4083], ["O", 0.7788, 0.7568, 0.259], ["O", 0.84, 0.568, 0.5514], ["O", 0.86, 0.9752, 0.2636], ["O", 0.0312, 0.3986, 0.0864], ["O", 0.2456, 0.2355, 0.9846], ["Ta", 0.2079, 0.228, 0.8154], ["O", 0.3265, 0.9509, 0.771], ["Si", 0.9123, 0.1878, 0.5718], ["Si", 0.4206, 0.8077, 0.2685], ["O", 0.967, 0.8507, 0.4666], ["Ta", 0.7898, 0.5869, 0.2354], ["O", 0.6387, 0.5646, 0.1985], ["Ta", 0.499, 0.1115, 0.2063], ["O", 0.17, 0.1684, 0.6642], ["O", 0.7553, 0.3665, 0.7709], ["O", 0.5097, 0.8629, 0.8906], ["Ta", 0.5628, 0.354, 0.9856], ["O", 0.8959, 0.3258, 0.5318], ["O", 0.7026, 0.9916, 0.0266], ["Ta", 0.8036, 0.0714, 0.15], ["O", 0.447, 0.4766, 0.2888], ["O", 0.7284, 0.05, 0.7837], ["O", 0.0921, 0.2084, 0.1992], ["O", 0.9938, 0.3851, 0.3136], ["O", 0.2383, 0.1404, 0.4456], ["O", 0.6185, 0.2483, 0.6371], ["O", 0.3237, 0.1222, 0.1943], ["Si", 0.9967, 0.3061, 0.1961], ["O", 0.7808, 0.677, 0.7429], ["O", 0.5254, 0.0562, 0.7565], ["Ta", 0.6626, 0.0826, 0.6441], ["O", 0.5999, 0.9452, 0.5583], ["O", 0.5386, 0.3866, 0.8208], ["O", 0.9292, 0.6414, 0.3334], ["O", 0.7955, 0.1074, 0.5484], ["O", 0.969, 0.7054, 0.9212], ["O", 0.4802, 0.0436, 0.0442], ["O", 0.9148, 0.4646, 0.8936]]}, "run_times": ["r²SCAN and HSE06 on the channel in our DFT code, 2 runs (3 to 12 atoms): 17 to 235 s each on 16 vCPUs (AMD EPYC, Intel Xeon).", "melt, quench and vibrations of the glass with PET-MAD, 6 runs (99 atoms): 1,942 to 2,043 s each on 4 vCPUs (AMD EPYC).", "r²SCAN relaxation of the glass in our DFT code, 6 runs (99 atoms): 217 to 488 s each on 16 vCPUs (AMD EPYC, Intel Xeon).", "levels of the glass in our DFT code, once with HSE06 and twice with dielectric-dependent PBE0, 6 runs (99 atoms): 219 to 528 s each on 16 vCPUs (AMD EPYC, Intel Xeon).", "melt and quench of the film with PET-MAD, 16 runs (154 atoms): 1,973 to 4,379 s each on 4 vCPUs (AMD EPYC).", "relaxation of the sheet on the film with PET-MAD and D3, 16 runs (190 atoms): 399 to 1,083 s each on 4 vCPUs (AMD EPYC).", "r²SCAN+rVV10 relaxation of the stack in our DFT code, 16 runs (190 atoms): 108 to 1,097 s each on 16 vCPUs (AMD EPYC, Intel Xeon)."]}